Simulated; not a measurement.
{"material": "amorphous SiO₂/largely crystalline HfO₂ with an oxide layer of 75% Th and 25% Mo", "family": "dipole layers between amorphous silica and largely crystalline hafnia", "design": {"dopant": "Mo", "codopant": "Th", "share": 75}, "added_cations_1e14_per_cm2": {"Mo": 1.81, "Th": 5.44}, "method": "Learned potentials made this structure. NEP89 quenched the two films, and PET-MAD relaxed them, and then, with every mass set to 25 u, melted the middle of the stack at 5000 K, held it at 3200 K for 4.5 ps, cooled it to 1400 K in 9 ps and then to 100 K, and relaxed it. r²SCAN at 500 eV (PAW, Γ point, dipole correction) then relaxed it for up to 12 steps, towards 0.12 eV/Å. Atoms tagged 0 stayed where the potentials put them, and those tagged 2 moved as one body. The undoped stacks' and crystalline oxides' values were calculated beforehand in the DFT code, with the same PAW files. A threshold shift is the vacuum step of a blank, which is the same stack with a layer of HfO₂, less this stack's.", "check_against_measurements": "This method missed its check: for six elements, differences between mean shifts were 0.32 V off, where 0.25 was allowed and predicting no change gives 0.44. That supports a large change's direction, and not its size. The other quantities are unchecked. No measured shift was compared for Mo. No measured shift was compared for Th.", "limits": "There is no silicon channel, gate metal or fixed charge, and the layer was put at the interface by hand. The potentials have no explicit long-range electrostatics. PET-MAD's energies favour large dipoles more than r²SCAN's do, so it probably exaggerates differences between layers. The slab's free faces can set its gap. The melt's height is fixed by an assumed volume for each oxide, which the added thickness mostly repeats.", "note": "This is one small glass. Its step scatters from glass to glass by 0.6 to 1.2 V, depending on the layer, so only the mean of many is a prediction. A state's shares are as the DFT code divides it among the atoms, and another division would give other shares.", "zero_of_the_shifts": "The blank only adds HfO₂ to HfO₂, which should shift nothing, yet its vacuum step lies 0.26 ± 0.05 V from that of the stack with no layer, for an unknown cause. So the zero of these shifts is unsure by about that much, and those from the blank were mostly more negative than the measured ones.", "threshold_shift_of_all_cells_V": {"mean": -0.302, "standard_error": 0.068, "cells": 125, "mean_from_the_stack_with_no_layer": -0.033}, "r2SCAN": {"vacuum_step_hafnia_less_silica_eV": -1.169, "slab_gap_eV": 2.923, "highest_filled_state_shares": {"Si": 0.0, "O": 0.95, "Hf": 0.05, "Th": 0.0, "Mo": 0.0}, "lowest_empty_state_shares": {"Si": 0.0, "O": 0.36, "Hf": 0.03, "Th": 0.04, "Mo": 0.56}, "threshold_shift_V": 0.008, "largest_force_left_eV_per_angstrom": 0.088, "dopants": {"Mo": {"effective_coordination_number": 4.34, "oxygen_bond_angstrom": 1.821, "share_of_its_oxygens_on_Si": 0.1, "share_of_its_oxygens_on_Hf": 0.4}, "Th": {"effective_coordination_number": 5.98, "oxygen_bond_angstrom": 2.348, "share_of_its_oxygens_on_Si": 0.19, "share_of_its_oxygens_on_Hf": 0.71}}, "Si_O_Si_bridges": 44, "oxygens_on_one_Si": 8, "O_O_bonds": 0}, "structure_from_the_learned_potentials": {"cell_angstrom": [10.5, 10.5, 31.0], "elements": "Si Si O O Si O Si O Si Si O O O O O O Si O O Si O O Si O O O O O Si O O O O Si O O Si Si O O Si O Si Si O O Si Si O O O O O O Si O O O O O O O Si O O Si O Si Si O O Si O O O O O O Hf O Hf O O O Hf O O O O O O O Hf O O Hf O O O Hf O Hf Hf Hf Hf O Hf O Hf Hf O Hf O O O O O Hf O O Hf Hf O O Hf Hf O O O O O O O O O Hf Hf O O O Hf O Hf Hf Th O O O Th Th O O O O Th O O Th O O O Mo Th O O O O O Mo O", "tags": "01010000111000011101111001001111111001100001110001010110001110011110111022211112211121111122122211112122122121122121211221212111121112221121111211111111111111111111111111", "positions_angstrom": [[4.026, 0.804, 6.468], [5.785, 8.386, 11.281], [7.85, 9.579, 5.622], [8.046, 5.794, 10.224], [6.425, 9.243, 6.379], [7.815, 1.216, 8.835], [9.622, 6.257, 6.297], [5.628, 2.714, 9.115], [2.928, 9.374, 11.208], [4.722, 5.592, 11.566], [3.152, 5.826, 11.698], [0.784, 2.546, 5.777], [5.471, 4.987, 5.828], [0.204, 5.222, 5.596], [9.85, 6.064, 7.916], [6.538, 7.81, 9.984], [6.883, 2.15, 9.908], [2.108, 10.364, 10.191], [6.724, 6.075, 7.889], [6.711, 6.285, 9.48], [10.222, 4.393, 9.944], [3.924, 3.552, 10.706], [8.836, 4.48, 10.749], [9.876, 7.841, 5.95], [8.093, 5.905, 5.787], [4.452, 9.107, 10.712], [2.8, 4.302, 5.716], [1.184, 4.244, 7.789], [2.913, 9.537, 14.303], [6.032, 1.918, 11.381], [1.476, 6.173, 9.68], [2.693, 2.235, 9.024], [8.731, 0.043, 17.453], [4.031, 3.193, 9.116], [5.401, 5.554, 10.106], [3.598, 0.368, 8.001], [8.024, 10.09, 8.745], [1.75, 6.518, 11.262], [8.989, 4.417, 12.337], [4.524, 2.376, 6.312], [1.084, 0.961, 6.08], [5.212, 10.276, 5.995], [9.383, 9.387, 6.191], [8.367, 9.726, 11.873], [5.758, 4.203, 18.254], [3.102, 9.875, 12.709], [1.238, 4.073, 6.178], [2.177, 0.593, 8.79], [4.113, 4.438, 7.969], [8.924, 0.672, 12.439], [6.049, 7.687, 5.981], [1.991, 8.103, 11.196], [2.629, 0.649, 5.599], [6.765, 9.337, 12.164], [9.997, 1.187, 13.58], [6.734, 9.429, 7.982], [9.28, 9.691, 7.797], [1.032, 0.646, 7.668], [7.96, 3.23, 10.298], [3.765, 2.092, 12.864], [0.665, 6.266, 12.404], [10.432, 10.447, 5.498], [4.257, 4.004, 6.411], [1.002, 1.577, 12.996], [4.26, 8.84, 14.941], [2.426, 1.877, 13.797], [8.436, 9.689, 10.252], [0.467, 5.274, 8.809], [4.802, 2.883, 11.925], [9.274, 8.62, 12.566], [2.262, 3.224, 14.671], [6.55, 6.152, 6.294], [5.476, 9.818, 24.69], [7.942, 8.399, 23.347], [2.926, 9.942, 24.803], [6.874, 5.366, 16.356], [8.776, 5.19, 18.464], [0.176, 1.077, 22.834], [8.538, 4.438, 14.226], [10.449, 9.97, 24.846], [9.778, 1.395, 24.493], [7.58, 2.502, 17.221], [0.235, 8.282, 22.844], [10.166, 0.116, 14.797], [9.545, 4.733, 24.36], [0.619, 7.412, 18.648], [4.268, 5.408, 15.53], [3.991, 9.834, 20.712], [6.172, 7.818, 20.212], [0.138, 4.889, 22.678], [3.038, 6.599, 24.731], [7.966, 4.547, 23.176], [2.457, 9.941, 19.096], [0.541, 3.058, 24.64], [8.411, 6.425, 24.821], [6.698, 10.003, 23.12], [0.698, 4.875, 19.369], [1.368, 10.176, 20.976], [5.344, 5.149, 22.6], [2.917, 4.104, 16.311], [5.506, 1.343, 22.884], [4.187, 7.827, 20.889], [4.181, 8.281, 24.241], [1.871, 3.054, 23.114], [10.295, 5.903, 17.347], [2.694, 8.308, 22.827], [1.582, 10.005, 23.197], [1.676, 8.518, 14.475], [4.233, 1.095, 24.494], [1.693, 3.044, 19.214], [4.482, 6.085, 19.745], [9.603, 8.074, 24.398], [0.351, 6.485, 24.702], [6.917, 4.772, 20.398], [2.771, 4.846, 22.886], [2.349, 6.651, 21.064], [5.758, 1.785, 25.502], [2.328, 6.209, 19.085], [3.24, 8.095, 19.007], [8.628, 3.005, 25.202], [6.907, 6.373, 23.303], [7.993, 8.405, 20.756], [8.017, 0.915, 23.772], [3.597, 3.15, 21.347], [4.3, 4.982, 24.395], [4.99, 4.225, 20.322], [6.013, 10.142, 18.382], [4.63, 2.826, 16.408], [0.875, 10.235, 17.88], [3.457, 3.059, 24.564], [6.98, 10.181, 21.18], [3.221, 4.244, 18.7], [9.453, 2.494, 14.44], [5.529, 6.811, 24.677], [2.711, 1.19, 22.972], [1.664, 6.509, 23.132], [4.243, 1.3, 21.087], [5.389, 8.236, 22.59], [5.989, 4.338, 25.182], [2.914, 1.387, 19.462], [9.836, 8.923, 18.035], [5.667, 2.184, 20.071], [10.362, 1.068, 20.791], [6.818, 2.852, 24.262], [5.702, 6.787, 14.754], [7.804, 6.345, 14.054], [5.342, 7.052, 12.228], [0.982, 2.782, 21.17], [7.523, 1.11, 19.237], [10.279, 7.478, 14.087], [1.807, 5.684, 16.999], [2.66, 0.594, 14.807], [1.447, 2.847, 17.202], [5.285, 4.382, 12.54], [6.674, 6.332, 18.466], [10.261, 2.002, 18.977], [8.359, 7.829, 18.907], [10.169, 1.51, 16.605], [8.368, 6.643, 21.616], [8.624, 2.229, 20.999], [9.95, 5.195, 15.441], [5.227, 9.73, 16.806], [9.129, 4.547, 20.735], [5.959, 7.955, 16.744], [6.812, 3.481, 14.789], [3.581, 10.196, 17.309], [9.259, 9.962, 20.02], [9.692, 7.665, 16.459], [6.253, 3.547, 16.548], [5.948, 0.34, 15.76]]}, "structure_after_r2SCAN": {"cell_angstrom": [10.5, 10.5, 31.0], "elements": "Si Si O O Si O Si O Si Si O O O O O O Si O O Si O O Si O O O O O Si O O O O Si O O Si Si O O Si O Si Si O O Si Si O O O O O O Si O O O O O O O Si O O Si O Si Si O O Si O O O O O O Hf O Hf O O O Hf O O O O O O O Hf O O Hf O O O Hf O Hf Hf Hf Hf O Hf O Hf Hf O Hf O O O O O Hf O O Hf Hf O O Hf Hf O O O O O O O O O Hf Hf O O O Hf O Hf Hf Th O O O Th Th O O O O Th O O Th O O O Mo Th O O O O O Mo O", "tags": "01010000111000011101111001001111111001100001110001010110001110011110111022211112211121111122122211112122122121122121211221212111121112221121111211111111111111111111111111", "positions_angstrom": [[4.026, 0.804, 6.468], [5.737, 8.348, 11.223], [7.85, 9.579, 5.622], [8.108, 5.843, 10.275], [6.425, 9.243, 6.379], [7.815, 1.216, 8.835], [9.622, 6.257, 6.297], [5.628, 2.714, 9.115], [2.891, 9.322, 11.181], [4.699, 5.536, 11.484], [3.147, 5.861, 11.612], [0.784, 2.546, 5.777], [5.471, 4.987, 5.828], [0.204, 5.222, 5.596], [9.85, 6.064, 7.916], [6.525, 7.792, 9.944], [6.919, 2.194, 9.873], [2.101, 10.345, 10.178], [6.724, 6.075, 7.889], [6.768, 6.268, 9.482], [10.273, 4.405, 9.977], [3.973, 3.592, 10.726], [8.863, 4.477, 10.745], [9.876, 7.841, 5.95], [8.093, 5.905, 5.787], [4.375, 8.983, 10.619], [2.8, 4.302, 5.716], [1.184, 4.244, 7.789], [2.978, 9.404, 14.255], [6.139, 1.995, 11.379], [1.488, 6.212, 9.621], [2.714, 2.234, 9.062], [9.026, -0.151, 17.283], [4.046, 3.2, 9.122], [5.482, 5.479, 10.084], [3.598, 0.368, 8.001], [8.024, 10.09, 8.745], [1.714, 6.51, 11.218], [8.968, 4.204, 12.311], [4.524, 2.376, 6.312], [1.084, 0.961, 6.08], [5.212, 10.276, 5.995], [9.383, 9.387, 6.191], [8.302, 9.678, 11.828], [5.876, 4.078, 17.979], [3.176, 9.806, 12.672], [1.238, 4.073, 6.178], [2.177, 0.593, 8.79], [4.113, 4.438, 7.969], [8.92, 0.625, 12.332], [6.049, 7.687, 5.981], [1.878, 8.11, 11.244], [2.629, 0.649, 5.599], [6.676, 9.367, 12.073], [10.06, 1.04, 13.44], [6.734, 9.429, 7.982], [9.28, 9.691, 7.797], [1.032, 0.646, 7.668], [7.971, 3.335, 10.087], [3.842, 1.976, 12.792], [0.616, 6.166, 12.316], [10.432, 10.447, 5.498], [4.257, 4.004, 6.411], [1.071, 1.449, 12.857], [4.344, 8.734, 14.871], [2.476, 1.744, 13.685], [8.432, 9.635, 10.22], [0.467, 5.274, 8.809], [4.862, 2.875, 11.935], [9.132, 8.531, 12.533], [2.328, 3.092, 14.558], [6.55, 6.152, 6.294], [5.611, 9.621, 24.543], [8.076, 8.202, 23.201], [3.061, 9.744, 24.656], [7.229, 5.066, 16.108], [8.971, 4.996, 18.315], [0.291, 0.871, 22.681], [8.664, 4.232, 14.24], [10.584, 9.772, 24.699], [9.912, 1.198, 24.346], [7.571, 2.249, 17.032], [0.355, 8.075, 22.689], [10.262, -0.148, 14.533], [9.679, 4.535, 24.214], [0.82, 7.203, 18.521], [4.647, 5.0, 15.542], [4.18, 9.628, 20.568], [6.366, 7.551, 20.086], [0.273, 4.691, 22.531], [3.172, 6.402, 24.584], [8.1, 4.35, 23.03], [2.682, 9.726, 18.937], [0.676, 2.861, 24.493], [8.545, 6.227, 24.674], [6.832, 9.806, 22.973], [0.884, 4.659, 19.202], [1.53, 9.976, 20.83], [5.493, 4.954, 22.486], [3.085, 3.878, 16.216], [5.64, 1.145, 22.738], [4.404, 7.608, 20.716], [4.316, 8.084, 24.095], [2.005, 2.857, 22.967], [10.512, 5.68, 17.216], [2.828, 8.111, 22.68], [1.717, 9.807, 23.05], [1.776, 8.357, 14.423], [4.367, 0.898, 24.347], [1.89, 2.836, 19.14], [4.665, 5.878, 19.556], [9.738, 7.877, 24.251], [0.485, 6.287, 24.555], [7.071, 4.534, 20.161], [2.906, 4.649, 22.74], [2.548, 6.444, 20.91], [5.893, 1.588, 25.355], [2.53, 6.016, 18.943], [3.466, 7.892, 18.832], [8.763, 2.807, 25.055], [7.042, 6.176, 23.157], [8.147, 8.187, 20.641], [8.151, 0.717, 23.626], [3.744, 2.97, 21.114], [4.435, 4.785, 24.249], [5.142, 3.974, 20.003], [6.308, 9.744, 18.146], [4.712, 2.483, 16.29], [1.136, 9.903, 17.668], [3.592, 2.862, 24.418], [7.144, 9.966, 21.033], [3.411, 4.026, 18.552], [9.603, 2.304, 14.404], [5.664, 6.614, 24.531], [2.846, 0.993, 22.826], [1.799, 6.311, 22.986], [4.389, 1.101, 20.936], [5.532, 8.043, 22.455], [6.124, 4.14, 25.035], [3.089, 1.165, 19.321], [10.016, 8.686, 17.959], [5.802, 1.916, 19.844], [10.506, 0.846, 20.632], [6.953, 2.655, 24.116], [5.923, 6.444, 14.558], [8.009, 6.204, 13.918], [5.348, 7.0, 12.156], [1.107, 2.581, 21.05], [7.648, 0.844, 18.986], [10.284, 7.43, 14.001], [2.038, 5.499, 16.858], [2.639, 0.473, 14.757], [1.695, 2.634, 17.108], [5.249, 4.402, 12.571], [6.884, 6.117, 18.223], [10.582, 1.702, 18.806], [8.547, 7.585, 18.812], [10.62, 1.148, 16.425], [8.518, 6.41, 21.483], [8.769, 2.017, 20.712], [10.141, 5.026, 15.333], [5.404, 9.479, 16.576], [9.272, 4.342, 20.577], [6.13, 7.674, 16.478], [6.859, 3.245, 14.543], [3.849, 10.088, 17.217], [9.429, 9.732, 19.866], [9.828, 7.455, 16.37], [6.303, 3.286, 16.298], [6.181, 0.091, 15.578]]}, "run_times": ["melt and quench of 2 cells with the learned potential PET-MAD, 64 runs (170 atoms): 2,316 to 6,025 s each on 4 vCPUs (AMD EPYC, Intel Xeon).", "r²SCAN relaxation, 127 runs (170 atoms): 137 to 1,621 s each on 16 vCPUs (AMD EPYC, Intel Xeon).", "HSE06 single point, 4 runs (170 atoms): 528 to 2,302 s each on 16 vCPUs (AMD EPYC, Intel Xeon)."]}